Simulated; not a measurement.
{"formula": "Cu4(PO4)3", "space_group": "C2/c", "property": "magnetic ground state among collinear orders", "method": {"name": "r²SCAN", "program": "dft", "known_error": "On oxides and halides that come out as metals without a U in our tests, it told rightly whether a magnet has a net moment or is an antiferromagnet in 25 of 44, and gave moments to 32 of 38 that have no magnetic order. Its competing phases and elements may have used any of our builds. Put on one zero, their energies agreed within 0.13 meV per atom in nine of ten, but about one magnetic run in fifty ended in another state."}, "notes": ["The moments are spins alone, and a site's is that within a sphere whose radius is about 0.4 of its atom's shortest bond.", "A label such as Cu1 counts that element's sites, in the structure's order.", "Without a U, r²SCAN can turn an insulating oxide or halide with moments into a metal.", "r²SCAN can give a metal moments that are too large, or that the real one lacks, and can choose the wrong order."], "caution": "Some of these results are doubtful; see the notes after them.", "values": {"magnetic_order": "ferrimagnetic", "kind_of_order_is_decided_in_this_method": true, "net_moment_μB_per_formula_unit": 3.0, "magnetisation_T": 0.16, "site_moments_μB": {"Cu1": -0.6, "Cu2": 0.8, "Cu3": 0.87, "O1": 0.08, "O4": 0.12, "O5": 0.08, "O6": 0.13}, "spin_polarisation_at_fermi_level_percent": -100, "whole_band_gap_of_the_insulating_spin_eV": 1.77, "list_of_orders": [{"order": "the ground state's order (spins opposed in all of the Cu1–Cu2 pairs at 2.99 Å, none of the Cu3–Cu3 pairs at 3.16 Å, none of the Cu2–Cu3 pairs at 3.24 Å and all of the Cu1–Cu3 pairs at 3.58 Å)", "energy_meV_per_magnetic_atom": -41}, {"order": "spins opposed in none of the Cu1–Cu2 pairs at 2.99 Å, all of the Cu3–Cu3 pairs at 3.16 Å, none of the Cu2–Cu3 pairs at 3.24 Å and all of the Cu1–Cu3 pairs at 3.58 Å", "energy_meV_per_magnetic_atom": -29}, {"order": "spins opposed in all of the Cu1–Cu2 pairs at 2.99 Å, all of the Cu3–Cu3 pairs at 3.16 Å, none of the Cu2–Cu3 pairs at 3.24 Å and all of the Cu1–Cu3 pairs at 3.58 Å", "energy_meV_per_magnetic_atom": -27}, {"order": "parallel spins", "energy_meV_per_magnetic_atom": 0}]}, "structure": {"cell": {"a": 11.814, "b": 12.13, "c": 6.651, "beta": 116.85}, "sites": [["Cu", "4e", 0, 0.0026, 0.25], ["Cu", "4e", 0, 0.7561, 0.25], ["Cu", "8f", 0.2193, 0.3425, 0.6354], ["P", "4e", 0, 0.2177, 0.25], ["P", "8f", 0.2348, 0.3873, 0.126], ["O", "8f", 0.0425, 0.2853, 0.4643], ["O", "8f", 0.099, 0.1285, 0.2548], ["O", "8f", 0.1208, 0.1134, 0.8238], ["O", "8f", 0.1587, 0.3336, 0.8922], ["O", "8f", 0.1904, 0.498, 0.6357], ["O", "8f", 0.2246, 0.3134, 0.3077]], "relaxed_in": "r²SCAN", "starting_structure": "a calculated one from the Materials Project"}, "ground_state": {"method": "r²SCAN", "program": "dft", "energy_above_hull_meV_per_atom": 47}, "notes_on_the_results": {"notes": ["By their coarse meshes of k-points, the list's energies can be several meV off.", "The polarisation is averaged over about 0.1 eV, and is negative since it favours the minority spin.", "Spins are opposed in all of the Cu1–Cu2 pairs at 2.99 Å and in none of the Cu3–Cu3 pairs at 3.16 Å.", "This is the lowest state found from 70 collinear starts. The list's distances and energies, per Cu, are from rougher runs with fewer k-points, on one structure close to the final one. With the two compared states relaxed and with the full k-points, this state lies 37 meV per Cu below parallel spins. The list leaves out further states, from −16.2 up.", "It is a half-metal, with its gap in the majority spin."]}}